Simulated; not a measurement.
{"formula": "Ti2TaRu3", "space_group": "P4/mmm", "property": "relaxed structure and formation energy", "method": {"name": "r²SCAN", "program": "dft", "known_error": "On alloys and other crystals with few anions or none in our tests, it missed measured formation enthalpies by 0.05 eV per atom and volumes by 1.5% on average. Its competing phases and elements may have used any of our builds. Put on one zero, their energies agreed within 0.13 meV per atom in nine of ten, but about one magnetic run in fifty ended in another state."}, "notes": ["A learned potential took the relaxation's first steps, and DFT finished it. No distortion of lower symmetry was looked for, except any that an order of spins or orbitals brings, so the crystal may be unstable against one.", "The values with spin–orbit coupling rest on a further run, with no atom moved. All the others leave it out.", "The hull is built from a list of measured and predicted phases of these elements, in the same method. Most of those were relaxed by a learned potential and then loosely by DFT, which in a few left the potential's cell as it was.", "In our tests the cohesive energies of 22 transition metals missed by 0.4 eV per atom on average, and a compound carries its elements' errors in proportion.", "The states at the Fermi level are averaged over about 0.1 eV.", "A label such as Ru1 counts that element's sites, in the structure's order.", "The formation energy is relative to ω-Ti (lower in r²SCAN than its usual form), bcc Ta and hcp Ru.", "Our list of phases has no other structure of this formula, so none was compared."], "values": {"formation_energy_eV_per_atom": -0.692, "energy_above_hull_meV_per_atom": 16, "cohesive_energy_eV_per_atom": 6.73, "band_gap_eV": 0.0, "states_at_fermi_level_per_eV_per_atom": 0.42, "unenhanced_sommerfeld_coefficient_mJ_per_K2_per_mol_of_atoms": 0.99, "density_g_per_cm3": 10.82, "volume_Å3_per_atom": 14.83, "magnetic_order": "none", "formation_energy_with_spin_orbit_eV_per_atom": -0.694, "band_gap_with_spin_orbit_eV": 0.0, "states_at_fermi_level_with_spin_orbit_per_eV_per_atom": 0.42, "dimensions_of_bonding": 3, "is_polar": false, "nearest_neighbours_Å": {"Ti–Ru": 2.66, "Ta–Ru": 2.71}, "neighbours": {"Ti": "8 Ru (4 at 2.66 and 4 at 2.68 Å), 5 Ti (1 at 3.02 and 4 at 3.09 Å) and 1 Ta at 3.14 Å", "Ta": "8 Ru at 2.71 Å, 4 Ta at 3.09 Å and 2 Ti at 3.14 Å", "Ru1": "8 Ti at 2.66 Å and 6 Ru (2 at 3.05 and 4 at 3.09 Å)", "Ru2": "4 Ti at 2.68 Å, 4 Ta at 2.71 Å and 6 Ru (1 at 3.05, 4 at 3.09 and 1 at 3.20 Å)"}, "lowest_mixture_of_other_formulas": [{"formula": "Ti5TaRu6", "space_group": "Immm", "share_of_atoms": 0.8, "formation_energy_eV_per_atom": -0.778, "structure_is_from": "Alexandria"}, {"formula": "TaRu", "space_group": "P2/m", "share_of_atoms": 0.2, "formation_energy_eV_per_atom": -0.429, "structure_is_from": "our own calculations"}], "energy_above_that_mixture_meV_per_atom": 16}, "structure": {"cell": {"a": 3.094, "c": 9.296}, "sites": [["Ti", "2g", 0, 0, 0.3377], ["Ta", "1a", 0, 0, 0], ["Ru", "1d", 0.5, 0.5, 0.5], ["Ru", "2h", 0.5, 0.5, 0.1719]], "relaxed_in": "r²SCAN", "before_relaxation": {"source": "a calculated one from the Alexandria database", "space_group": "P4/mmm", "cell": {"a": 3.105, "c": 9.38}, "sites": [["Ti", "2g", 0, 0, 0.3376], ["Ta", "1a", 0, 0, 0], ["Ru", "1d", 0.5, 0.5, 0.5], ["Ru", "2h", 0.5, 0.5, 0.173]]}}, "notes_on_the_results": {"notes": ["The relaxed crystal is itself among the listed phases, one from Alexandria.", "No lower state came from starting with parallel spins."]}, "run_times": {"relaxation_and_ground_state": ["The learned potential PET-MAD, first guess at the structure, which DFT may not use (6 atoms): 11 s on 4 vCPUs (Intel Xeon).", "r²SCAN single point, 5 runs (6 atoms): from 5 s (384 k-points, light settings) to 9 s (384 k-points, spin-polarised, light settings) on 4 vCPUs (AMD EPYC), summing to 38 s.", "r²SCAN relaxation (6 atoms, 432 k-points, 7 steps): 12 s on 4 vCPUs (AMD EPYC).", "r²SCAN relaxation (6 atoms, 968 k-points, 5 steps): 10 s on 16 vCPUs (AMD EPYC).", "r²SCAN single point with band energies (6 atoms, 486 k-points, bands at 234 k-points): 13 s on 4 vCPUs (AMD EPYC).", "r²SCAN single point with density of states (6 atoms, 200 k-points, 1,600-point k-mesh for the density of states): 12 s on 4 vCPUs (AMD EPYC).", "r²SCAN+SOC single point with density of states (6 atoms, 200 k-points, 1,600-point k-mesh for the density of states): 14 s on 16 vCPUs (AMD EPYC).", "Together these used 12 vCPU-minutes."]}}